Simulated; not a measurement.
{"formula": "Pt2NiIn", "space_group": "I4/mmm", "property": "magnetic moments under pressure", "method": {"name": "r²SCAN, from cells of slightly less and more volume with the shape and atoms relaxed, at 0 K", "program": "dft", "known_error": "In our tests of r²SCAN on three strongly magnetic metals, the net moment's fall with pressure was within 12% of the measured one in two of them, but three times too small in YFe₂, and in 29 crystals whose d ln m/d ln V was 1 or more, another meta-GGA found no magnetic order in half, and typically differed by a factor of two in the rest."}, "notes": ["The values leave out spin–orbit coupling.", "The remaining notes are on the crystal's structure and ground state.", "r²SCAN can give a metal moments that are too large, or that the real one lacks, and can choose the wrong order."], "caution": "The crystal's structure or ground state is in some doubt; see the notes after the results.", "values": {"log_moment_slope_with_log_volume": 1.12, "hydrostatic_bulk_modulus_GPa": 194}, "structure": {"cell": {"a": 4.018, "c": 7.56}, "sites": [["Pt", "4d", 0, 0.5, 0.25], ["Ni", "2a", 0, 0, 0], ["In", "2b", 0, 0, 0.5]], "relaxed_in": "r²SCAN", "starting_structure": "a calculated one from the Alexandria database"}, "ground_state": {"method": "r²SCAN", "program": "dft", "energy_above_hull_meV_per_atom": 45, "magnetic_order": "ferromagnetic", "kind_of_order_is_decided_in_this_method": false}, "notes_on_the_results": {"notes": ["With 2% less and more volume (steps of 0.02 in ln V), and the shape and atoms relaxed, in the same magnetic order, the pressure changes by +4.07 and −3.67 GPa, which is a bulk modulus of 194 GPa. Each 1% of volume changes a by 0.35% and c by 0.31%.", "The integral of the spin density's size, which is 0.29 μB per atom, changes by −2.39% when squeezed and by +2.09% when stretched, so d ln m/d ln V is 1.12. The net moment changes by −0.021 and +0.018 μB per formula unit.", "The remaining notes are on the crystal's structure and ground state.", "The magnetic order is undecided, since the lowest states are too close to rank with confidence.", "A distortion to a lower symmetry strains the crystal by up to 0.2% and shifts atoms by up to 0.02 Å, which is averaged out in the structure that is given."]}, "run_times": {"this_property": ["r²SCAN relaxation in a fixed cell, 7 runs (8 atoms, 720 k-points, spin-polarised): from 44 s (1 step) to 89 s (3 steps) on 16 vCPUs (Intel Xeon), summing to 7.9 min."]}}